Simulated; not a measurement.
{"fragment": "CpH", "formula": "C5H6", "abbreviations": {"CpH": "cyclopentadiene, C5H6"}, "face": "Ru(10-15)", "about": "Part of a network of reactions for the thermal atomic layer deposition of Ru on itself. The slab was cut from the crystal at rev-vdW-DF2's lattice (a = 2.711, c = 4.276 Å), and is 7.2 Å thick, with its lowest 50% of atoms held. It has narrow (0001) terraces, between steps of both close-packed sorts. In rev-vdW-DF2's tests of this slab with Cl, CO and an adatom, a finer k-mesh than the energies' moved an energy of adsorption by up to 0.01 eV (0.6%), a wider cell (where the site was the same) by 0.01 eV (0.6%), and more held layers by 0.13 eV (7.0%), where the percentages are of those energies' mean size.", "method": "Plane-wave PAW DFT. rev-vdW-DF2 made the structures and vibrations, from starts that learned potentials proposed, and r²SCAN+rVV10, optB88-vdW and RPBE are single points on those structures. optB88-vdW is close kin to rev-vdW-DF2, so their agreement shows little, and RPBE has no dispersion, so it binds large fragments too weakly. A star marks what is adsorbed. Each fragment is alone in its cell on a clean face, where a film that grows is crowded and rough. Energies are electronic, with no zero-point energy unless they say so. The slab is Ru80, with its lowest 40 atoms held, in a cell of 1.35 nm² by 25 Å, with a dipole correction. Its k-mesh is 2×2 shifted for structures and 3×3 for energies, which are extrapolated from a Gaussian smearing of 0.2 eV. Each energy had a search for lower electronic states. rev-vdW-DF2's also tested for a magnet, and the other methods have spin only where it found one. Free molecules and solids were relaxed in rev-vdW-DF2 too, in cells and meshes of their own, and each method has one cutoff for them and the slab. Atoms count as bonded within 1.22 times the sum of their covalent radii plus 0.1 Å, and hollows of different stacking aren't told apart. Wavenumbers are with the slab held still, so by the reduced mass the stretch of a bond to one of its atoms is too low, by up to about half where that atom is much the lighter.", "search": "The learned potential PET-MAD relaxed 112 starts, which were made by docking it at random sites. It then tried 96 changes to the lowest. Another learned potential relaxed 144 more starts. DFT relaxed 4 of the proposed structures.", "known_errors": ["Against 9 binding energies of H, O and small molecules on Ru, Rh and Ir, derived from measurements, the mean absolute error was 0.33 eV (29% of the mean size) in rev-vdW-DF2, 0.49 (43%) in r²SCAN+rVV10, 0.33 (29%) in optB88-vdW and 0.29 (25%) in RPBE. In rev-vdW-DF2, all of them were too strong. RPBE's error is mostly that of NH₃ and two alkanes, which it binds too weakly or not at all. In rev-vdW-DF2, 7 differences between them of over 0.2 eV (0.61 on average) were 25% off, and 100% had the right sign. So rev-vdW-DF2 missed our pass mark (0.2 eV and 25%, with differences under 50% off and 85% right in sign). Trends between faces are barely tested. No measured case had a halogen, a precursor or a large ligand, or was on Mo or a compound.", "A random 75 early fragments were searched again, about three times as hard and from another seed. In rev-vdW-DF2 that found a state over 0.1 eV lower (3% of a mean formation energy) in 6 of them, by at most 0.8 eV. The larger ones among them had had about 50 to 65 starts on PET-MAD, where later ones have 112."], "first_starts_that_became_something_else_on_PET-MAD": {"cyclo[CCHCH2CHCH]* + H*": 1}, "adsorption_energy_eV": {"reaction": "CpH(g) → CpH*", "rev-vdW-DF2": -2.83, "r²SCAN+rVV10": -3.18, "optB88-vdW": -2.75, "RPBE": -1.61, "range": "1.57 eV, 61% of their mean size (0.43 eV without RPBE)", "signs": "agree"}, "formation_energy_eV": {"reaction": "5 CH4(g) → CpH* + 7 H2(g)", "rev-vdW-DF2": 3.17, "r²SCAN+rVV10": 3.59, "optB88-vdW": 3.22, "RPBE": 4.89, "range": "1.72 eV, 46% of their mean size (0.42 eV without RPBE)", "signs": "agree"}, "desorption": {"about": "Whole, by detailed balance with an ideal gas, assuming that every collision sticks with no barrier, on 15 sites a nm². It may react sooner. The adsorbate's atoms vibrate harmonically on a rigid slab, with imaginary modes and those under 50 cm⁻¹ raised to that, which understates the entropy of what is loosely bound.", "°C": [200, 300, 400], "rev-vdW-DF2_zero_point_change_on_adsorbing_eV": 0.02, "free_energy_of_adsorption_at_10_Pa_eV": {"rev-vdW-DF2": [-1.5, -1.23, -0.96], "r²SCAN+rVV10": [-1.85, -1.58, -1.31], "optB88-vdW": [-1.43, -1.16, -0.89], "RPBE": [-0.29, -0.01, 0.25]}, "log10_rate_constant_per_s": {"rev-vdW-DF2": [-12.0, -6.9, -3.3], "r²SCAN+rVV10": [-15.7, -9.9, -5.9], "optB88-vdW": [-11.2, -6.2, -2.7], "RPBE": [1.0, 3.8, 5.8], "range": [16.7, 13.7, 11.7], "range_without_RPBE": [4.5, 3.7, 3.2]}}, "in_rev-vdW-DF2": {"bonded": "C to 1 Ru (×4)", "bonds_to_the_slab_Å": {"C1–Ru(s)": [2.22], "C3–Ru(s)": [2.22], "C5–Ru(s)": [2.19], "C10–Ru(s)": [2.19]}, "own_bonds_Å": {"C1–C3": 1.46, "C3–C5": 1.43, "C5–C7": 1.52, "C1–C10": 1.43, "C7–C10": 1.52}, "bader_charge_e": -0.26, "bader_charges_e": {"C1": -0.12, "C3": -0.12, "C5": -0.13, "C7": 0.04, "C10": -0.13}, "work_function_eV": {"clean": 4.87, "with_it": 4.46}, "d_band_centre_of_the_bonded_atoms_when_clean_eV": -1.32, "largest_move_of_a_slab_atom_Å": 0.05, "wavenumbers_cm-1": "62 82 118 230 325 336 427 560 714 729 735 752 825 870 873 927 942 973 1030 1039 1088 1206 1235 1309 1320 1378 1410 2851 2872 3067 3069 3084 3095", "poses_and_their_eV_above_it_on_the_structures_mesh": [["C to 1 Ru (×4)", 0.0], ["C to 1 Ru (×4)", 0.02], ["C to 1 Ru (×3); C to 2 Ru", 0.38], ["C to 2 Ru (×2); C to 1 Ru (×2)", 0.39]], "structure_Å": "C1 0.00 0.00 1.90; H2 -0.83 -0.68 2.08; C3 -0.16 1.45 1.90; H4 -1.11 1.95 2.08; C5 1.14 2.06 2.00; H6 1.29 3.06 2.40; C7 2.16 0.97 2.28; H8 3.11 1.07 1.72; H9 2.44 1.00 3.36; C10 1.39 -0.32 2.00; H11 1.75 -1.27 2.40; Ru(s) 0.80 -0.52 -0.11; Ru(s) 0.51 2.14 -0.10"}, "run_times": ["a search for a fragment's poses with the learned potential PET-MAD (91 atoms): 653 s on 16 vCPUs (AMD EPYC).", "relaxations with a learned potential, and not DFT (91 atoms): 33 s on one shared H100.", "rev-vdW-DF2 relaxation of a slab, 5 runs (80 to 91 atoms): 45 to 222 s each on 16 vCPUs (AMD EPYC).", "rev-vdW-DF2 single point on a slab, with a search for lower electronic states, 3 runs (80 to 91 atoms): 31 to 412 s each on 16 vCPUs (AMD EPYC).", "r²SCAN+rVV10 single point on a slab, with a search for lower electronic states, 2 runs (80 to 91 atoms): 170 to 412 s each on 16 vCPUs (AMD EPYC, Intel Xeon).", "optB88-vdW single point on a slab, with a search for lower electronic states, 2 runs (80 to 91 atoms): 45 to 82 s each on 16 vCPUs (AMD EPYC).", "RPBE single point on a slab, with a search for lower electronic states, 2 runs (80 to 91 atoms): 39 to 163 s each on 16 vCPUs (AMD EPYC, Intel Xeon).", "rev-vdW-DF2 force constants of an adsorbate by finite differences in the DFT code, 2 runs (91 atoms): 688 to 968 s each on 16 vCPUs (AMD EPYC)."]}